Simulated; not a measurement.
{"formula": "Pd3AuBi2Sb6", "space_group": "R-3", "property": "Mössbauer parameters", "of": {"nucleus": "121Sb"}, "method": {"name": "r²SCAN", "program": "dft", "known_error": "In our tests its isomer shifts missed 16 measured ones by 0.5 mm/s on average, and its quadrupole couplings missed 83 measured ones of various elements, three of them Sb's, by 10% in the median."}, "notes": ["The parameters are for atoms at rest. Velocities are for the γ ray of 37.13 keV. The coupling is eQVzz, for the ground level's tabulated quadrupole moment Q of −543 mb (Stone, IAEA, INDC(NDS)-0833, 2021).", "The isomer shift is against InSb, from the density at the nucleus by a straight line that is fitted to the measured shifts of 16 sites. In our tests that line put InSb itself at +0.47 mm/s, and not at zero. How well it ranks similar crystals hasn't been tested.", "Spin–orbit coupling is left out, which can move the gradients at and beside Au, Bi and Sb. In our tests it moved some heavy elements' by next to nothing, and Bi's in Bi₂Se₃ by over half.", "Where the asymmetry is near 1, the signs and Vzz's axis say little."], "structure": {"cell": {"a": 9.467, "c": 11.271}, "sites": [["Pd", "9d", 0.5, 0, 0.5], ["Au", "3b", 0, 0, 0.5], ["Bi", "6c", 0, 0, 0.1326], ["Sb", "18f", -0.0007, 0.2562, 0.6265]], "relaxed_in": "r²SCAN", "starting_structure": "a calculated one, made by putting other elements into a structure from the Materials Project or the Crystallography Open Database and relaxing it with the learned potential PET-OMat"}, "values": {"sites": {"Sb": {"isomer_shift_mm_per_s": -1.44, "quadrupole_coupling_mm_per_s": 3.38, "Vzz_1e21_V_per_m2": -7.7, "asymmetry": 0.91, "Vzz_axis": "at 30° to its shortest bond (to Pd)"}}}, "ground_state": {"method": "r²SCAN", "program": "dft", "energy_above_hull_meV_per_atom": 25, "magnetic_order": "none"}, "notes_on_the_results": {"notes": ["By Löwdin's projections, Sb's valence shell holds 1.76 s and 3.29 p electrons, of which the p orbital along the axis of Vzz holds 1.15 electrons, and the two across it 1.07 each on average. These counts move charge from anions to cations, so they compare only between sites with like neighbours, and to about 0.03 electron. In our tests an imbalance of under 0.2 electron followed the gradient poorly. In a few test crystals an s electron was worth about −19 mm/s of shift, and a p electron +1."]}, "run_times": {"this_property": ["r²SCAN single point with electric field gradients, 2 runs (12 atoms): 13 s (324 k-points) and 21 s (686 k-points) on 16 vCPUs (AMD EPYC).", "r²SCAN single point (12 atoms, 324 k-points): 19 s on 16 vCPUs (AMD EPYC).", "Together these used 14 vCPU-minutes."]}}